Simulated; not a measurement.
{"formula": "Ba2InV3O11", "space_group": "P2_1/c", "property": "effective masses", "method": {"name": "r²SCAN without spin–orbit coupling or phonons, as the bare bands' conductivity masses, averaged over each edge's carriers at 300 K", "program": "The DFT code and BoltzTraP2 26.3.1"}, "notes": ["A carrier's mass is the harmonic mean over directions.", "The distance to the next band is the least at one k-point, among the states within 0.1 eV of the edge.", "A density-of-states mass gives the effective density of states at 300 K, and can lie under the conductivity mass where a band isn't parabolic.", "Values are capped at 50 mₑ. A heavier mass is only rough, and the interpolation's noise can make it far too light.", "Coordinates of k are in the reciprocal axes of the conventional cell.", "The remaining notes are on the crystal's structure and ground state.", "In our tests on thirteen oxides of pentavalent V, the gap in r²SCAN was from 13% narrower than the measured one to 30% wider, and more often wider."], "caution": "Some of these results are doubtful; see the notes after them.", "structure": {"cell": {"a": 12.111, "b": 7.576, "c": 11.341, "beta": 103.51}, "sites": [["Ba", "4e", 0.0572, 0.2476, 0.3897], ["Ba", "4e", 0.2771, 0.7186, 0.9438], ["In", "4e", 0.4986, 0.5004, 0.7432], ["V", "4e", 0.1869, 0.0192, 0.1713], ["V", "4e", 0.1894, 0.0181, 0.6736], ["V", "4e", 0.4081, 0.2306, 0.9772], ["O", "4e", 0.1132, 0.561, 0.7667], ["O", "4e", 0.1164, 0.5639, 0.0419], ["O", "4e", 0.1263, 0.5571, 0.5344], ["O", "4e", 0.1296, 0.5595, 0.2803], ["O", "4e", 0.1625, 0.2493, 0.666], ["O", "4e", 0.2914, 0.1444, 0.448], ["O", "4e", 0.3257, 0.5462, 0.7168], ["O", "4e", 0.3285, 0.5452, 0.1981], ["O", "4e", 0.3714, 0.0216, 0.9705], ["O", "4e", 0.4889, 0.236, 0.366], ["O", "4e", 0.4907, 0.2326, 0.6271]], "relaxed_in": "r²SCAN", "starting_structure": "a calculated one from the Materials Project"}, "values": {"electron_mass_mₑ": 8.2, "electron_masses_by_direction_mₑ": {"along b": 4.5, "at 2° from c": 8.2, "at 2° from the normal to the bc plane": 42}, "electron_density_of_states_mass_mₑ": 6.0, "effective_density_of_conduction_states_at_300_K_per_cm3": 3.7e+20, "conduction_bottom_at": "zone-boundary point k = (0.5, 0, 0)", "distance_to_the_next_conduction_band_eV": 0.0, "hole_mass_mₑ": 9.4, "hole_masses_by_direction_mₑ": {"along b": 3.6, "along c": 28, "normal to the bc plane": "over 50"}, "hole_density_of_states_mass_mₑ": 13, "effective_density_of_valence_states_at_300_K_per_cm3": 1.1e+21, "valence_top_at": "zone-boundary point k = (0.5, 0.5, −0.5)", "distance_to_the_next_valence_band_eV": 0.0}, "ground_state": {"method": "r²SCAN", "program": "dft", "energy_above_hull_meV_per_atom": 16, "magnetic_order": "none"}, "notes_on_the_results": {"notes": ["Holes, whose edge lies at the zone-boundary point k = (0.5, 0.5, −0.5): 3.62 mₑ along b, 28.1 along c and 120 normal to the bc plane, with a harmonic mean of 9.36. Their density-of-states mass, with all bands and valleys, is 12.6 mₑ. Two bands meet at the edge, to within 5 meV.", "HSE06 puts the valence top at zone-boundary point k = (0.5, 0, 0), so the holes' masses may differ from these.", "The remaining notes are on the crystal's structure and ground state.", "Started from a learned potential's guess instead, DFT relaxes the crystal into another form, with space group P2_1/c and 14.76 Å³ per atom, which is 17 meV per atom lower, and which the energy above the hull doesn't count."], "on_the_method": {"known_error": "We have no test on bands as narrow as its electrons' and holes', whose masses depend strongly on the functional, and whose real carriers often hop as small polarons."}}, "run_times": {"this_property": ["r²SCAN single point with band energies, 7 runs (68 atoms, 12 k-points): from 50 s (bands at 20 k-points) to 5.5 min (bands at 160 k-points) on 16 vCPUs, summing to 21 min.", "BoltzTraP2, band interpolation and Boltzmann transport (68 atoms, 30 bands, 248 irreducible k-points): 6 s on 4 vCPUs (AMD EPYC).", "Together these used 5.7 vCPU-hours."]}}